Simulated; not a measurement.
{"formula": "PdCu5Ge2", "space_group": "Pbam", "property": "electric field gradients and quadrupole couplings", "method": {"name": "r²SCAN", "program": "our DFT code", "known_error": "In our tests on 74 crystals, 83 quadrupole couplings of various elements lay typically 10% from the measured ones, and within 25% four times in five, though small ones can be far off."}, "notes": ["The gradients are for atoms at rest. Vzz is the tensor's principal value of largest size. A coupling is the size of eQVzz/h, for the isotope's tabulated quadrupole moment Q (Stone, IAEA, INDC(NDS)-0833, 2021). A site's number counts its element's sites in the structure's order.", "The gradient at Pd is what is left of large parts that cancel. In our repeats of gradients over 0.3 × 10²¹ V/m² that passed our other checks, our DFT code's and VASP's sizes differed by over a quarter at 3 of 36 sites of Pd and 12 of 55 of Pt."], "caution": "Some of these results are doubtful; see the notes after them.", "values": {"sites": {"Pd": {"Vzz_1e21_V_per_m2": -6.44, "asymmetry": 0.25, "isotope": "105Pd", "quadrupole_coupling_size_MHz": 103, "highest_NQR_line_MHz": 30.4}, "Cu1": {"Vzz_1e21_V_per_m2": -4.14, "asymmetry": 0.12, "Vzz_axis": "at 59° to its shortest bond (to Cu)", "isotope": "63Cu", "quadrupole_coupling_size_MHz": 22.0, "highest_NQR_line_MHz": 11.0}, "Cu2": {"Vzz_1e21_V_per_m2": -3.36, "asymmetry": 0.11, "Vzz_axis": "at 47° to its shortest bond (to Cu)", "isotope": "63Cu", "quadrupole_coupling_size_MHz": 17.9, "highest_NQR_line_MHz": 8.95}, "Cu3": {"Vzz_1e21_V_per_m2": -3.31, "asymmetry": 0.26, "Vzz_axis": "along c", "isotope": "63Cu", "quadrupole_coupling_size_MHz": 17.6, "highest_NQR_line_MHz": 8.9}, "Ge": {"Vzz_1e21_V_per_m2": 2.32, "asymmetry": 0.84, "isotope": "73Ge", "quadrupole_coupling_size_MHz": 11.0, "highest_NQR_line_MHz": 1.72}}}, "structure": {"cell": {"a": 5.288, "b": 10.54, "c": 3.679}, "sites": [["Pd", "2a", 0, 0, 0], ["Cu", "2c", 0, 0.5, 0], ["Cu", "4g", 0.0077, 0.2538, 0], ["Cu", "4h", 0.2368, 0.6315, 0.5], ["Ge", "4h", 0.2488, 0.876, 0.5]], "relaxed_in": "r²SCAN", "starting_structure": "a calculated one from the Alexandria database"}, "ground_state": {"method": "r²SCAN", "program": "our DFT code", "energy_above_hull_meV_per_atom": 61, "magnetic_order": "none"}, "notes_on_the_results": {"notes": ["By Löwdin's projections, Cu1's d orbitals hold 9.75 electrons, and dxy + dx²−y² − (dxz + dyz)/2 − dz² is −0.05, with z along the axis of Vzz; Cu2's d orbitals hold 9.75 electrons, and dxy + dx²−y² − (dxz + dyz)/2 − dz² is −0.04, with z along the axis of Vzz; Cu3's d orbitals hold 9.75 electrons, and dxy + dx²−y² − (dxz + dyz)/2 − dz² is −0.05, with z along the axis of Vzz. These counts move charge from anions to cations, so they compare only between sites with like neighbours, and to about 0.03 electron. A positive imbalance makes Vzz more positive, but uneven p orbitals, which aren't counted, often outweigh it.", "At Pd and Ge, a coarser mesh of k-points may change the gradient by up to a quarter, or by 0.04 × 10²¹ V/m² where it is small.", "Where the asymmetry is near 1, Vzz's sign and axis say little."]}, "run_times": {"this_property": ["Our DFT code, r²SCAN single point with electric field gradients, 2 runs (16 atoms): 22 s (420 k-points) and 80 s (900 k-points) on 16 vCPUs (Intel Xeon).", "Our DFT code, r²SCAN single point (16 atoms, 420 k-points): 37 s on 16 vCPUs (Intel Xeon).", "Together these used 37 vCPU-minutes."]}}